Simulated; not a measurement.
{"formula": "Cu2SiS3", "space_group": "Cmc2_1", "property": "point defect", "of": {"defect": "Cu on Si's site"}, "method": {"name": "HSE06 supercell at one k-point, with the atoms relaxed from where r²SCAN left them after a search in PBEsol, and corrected for its size, with r²SCAN's changes of energy in a larger supercell of 144 atoms", "program": "VASP 6.6.1, with our DFT code for the band gap and the permittivities, and pydefect 0.10.1 for the correction", "known_error": "This sort of defect wasn't checked systematically, but donors' levels deeper than 0.1 eV were 0.3 eV from measured ones on average, and anion vacancies' 0.5 eV; those tests had no larger supercell and no relaxation in the hybrid."}, "notes": ["Charges from +1 to −3 were calculated, in a supercell of 72 atoms whose images lie 10.9 Å apart. There, at one mean-value k-point, away from Γ, VASP relaxed 22 defect structures with PBEsol, and then, with r²SCAN, the best at each charge that the defect held. A relaxation stops, often at its first step in the second functional, once it is predicted to gain under 4 meV more in the first or 8 meV in the second, and that gain is counted. One that runs out of steps may have up to 50 meV left. The size correction (after Kumagai and Oba) uses a static permittivity of 9.0 to 10.6 by axis.", "Where Cu has a partly filled d or f shell, its levels are less sure, since its starting structures and spins are r²SCAN's, and a hybrid too can misplace such a shell.", "Only the nearest neighbours are listed, so longer bonds may be left out.", "The remaining notes are on the crystal's structure and ground state.", "r²SCAN puts Cu's and Ag's filled d levels too high, so such a compound's gap is typically 0.6 to 1.1 eV too narrow, and can close."], "caution": "Some of these results are doubtful; see the notes after them.", "structure": {"cell": {"a": 10.912, "b": 6.351, "c": 6.043}, "sites": [["Cu", "8b", 0.1614, 0.1638, 0], ["Si", "4a", 0, 0.3309, 0.471], ["S", "4a", 0, 0.3448, 0.8429], ["S", "8b", 0.1616, 0.177, 0.375]], "relaxed_in": "r²SCAN", "starting_structure": "a calculated one from the Materials Project"}, "values": {"host_band_gap_eV": 2.46, "stable_charges": [0, -1, -2, -3], "transition_levels": [{"charges": "0/-1", "above_valence_band_eV": 0.3, "below_conduction_band_eV": 2.16}, {"charges": "-1/-2", "above_valence_band_eV": 0.84, "below_conduction_band_eV": 1.62}, {"charges": "-2/-3", "above_valence_band_eV": 2.0, "below_conduction_band_eV": 0.46}], "capture_of_a_carrier": {"charge_before": -1, "captures": "electron", "zero_phonon_line_eV": 1.62, "relaxation_energy_eV": 0.1, "mean_phonon_energy_meV": null, "huang_rhys_factor": null, "classical_barrier_to_nonradiative_capture_eV": null, "emission_peak_if_radiative_eV": 1.52, "emission_width_at_300_K_eV": 0.17}}, "ground_state": {"method": "r²SCAN", "program": "our DFT code", "energy_above_hull_meV_per_atom": 8, "magnetic_order": "none"}, "notes_on_the_results": {"notes": ["VASP then relaxed the perfect cell and six of the defect's structures in HSE06, on the same lattice. The perfect cell's atoms moved by up to 0.03 Å, which gained 0.14 eV, and the defect's structures were given the same moves beforehand. The valence-band top is the perfect cell's highest level, moved by r²SCAN's step from its k-point to the true top. The gap of 2.46 eV is HSE06's by our DFT code on r²SCAN's structure, plus the 0.07 eV by which relaxing widened it at the cell's k-point.", "With r²SCAN, VASP also relaxed the states that are stable or nearly so in a larger supercell, of 144 atoms whose images lie 14.0 Å apart, and corrected them likewise. That changed their energies by +0.15 eV at 0, +0.14 eV at −1, +0.03 eV at −2 and −0.12 eV at −3. HSE06 wasn't run in that cell, and its energies at those charges are given the same changes. A still larger cell might move a level by up to as much again, either way.", "As the Fermi level rises through the gap, the defect's charge goes from 0 to −1, then −2, then −3. (0/−1) lies 0.30 eV above the valence-band top and 2.16 eV below the conduction-band bottom. (−1/−2) lies 0.84 eV above the valence-band top and 1.62 eV below the conduction-band bottom. (−2/−3) lies 2.00 eV above the valence-band top and 0.46 eV below the conduction-band bottom. No positive state was found to be stable in the gap (though the crossing (+1/0) lies only 0.03 eV inside the valence band).", "Counting from the valence-band top, the study from r²SCAN's energies, in HSE06's gap of 2.39 eV on r²SCAN's structure, has (0/−1) at 0.87 eV; (−1/−2) at 1.33 eV; (−2/−3) at 2.17 eV. Not all of that study's levels are settled.", "At a charge of −3, it has 4 S at 2.22 to 2.28 Å, where Si had 4 S at 2.08 to 2.24 Å. At a charge of −2, with one unpaired electron and 68% of the atoms' spin on one Cu and two S, it has 4 S at 2.19 to 2.31 Å, where Si had 4 S at 2.08 to 2.24 Å. At a charge of −1, it has 4 S at 2.18 to 2.28 Å, where Si had 4 S at 2.08 to 2.24 Å. At a charge of 0, with one unpaired electron and 57% of the atoms' spin on four Cu and three S, it has 4 S at 2.21 to 2.27 Å, where Si had 4 S at 2.08 to 2.24 Å.", "The defect's own relaxation in HSE06 gained 0.03 eV at +1, 0.03 eV at 0, 0.04 eV at −1, 0.02 eV at −2 and 0.03 eV at −3.", "At a charge of −1 the defect can capture an electron from the conduction-band bottom, which frees 1.62 eV. The atoms then move, by 1.2 amu^½ Å in mass-weighted distance, and give 0.10 eV to phonons, so the emission peaks at 1.52 eV. Of that relaxation, 0.05 eV is the correction for the cell's size, mostly for the ions' polarisation beyond it. The motion and its forces are only those within the cell. They relax too little within the cell for the phonons' energy to be told from noise, but by a classical estimate the band is 0.17 eV wide at half its height at 300 K. As it came, that energy is 39 meV, for a Huang–Rhys factor of 2.6, which is only for information. The two states' parabolas cross 5.6 eV up, which is the classical barrier to capture without light. Any error in HSE06's gap passes into these energies. With so little relaxation the barrier can't be told from noise either. In our one test, HSE06 put the emission of C in GaN 0.6 eV too low.", "HSE06 often makes so wide a gap too narrow, by a few tenths of an eV or, in the widest, by over 2 eV, so levels may lie further from one edge or both than is given, and one just inside the true gap may be missed.", "Another form of this crystal is 2 meV per atom lower, so this one may be unstable to a distortion that this supercell can't hold."]}, "run_times": {"this_property": ["Our DFT code, r²SCAN single point (12 atoms, 48 k-points): 7 s on 4 vCPUs (AMD EPYC).", "Our DFT code, HSE06 single point with band energies (12 atoms, 60 k-points, bands at 7 k-points): 1.8 min on 16 vCPUs (AMD EPYC).", "Our DFT code, r²SCAN single point with band energies (12 atoms, 90 k-points, bands at 4 k-points): 15 s on 4 vCPUs (AMD EPYC).", "Our DFT code, r²SCAN DFPT Γ-point phonons, permittivity and Born charges with their ground state (12 atoms, 72 k-points, further k-points of its own for the field's response): 42 s on 16 vCPUs (AMD EPYC).", "pydefect, finite-size charge corrections, 42 runs: 2 to 9 s each on 4 vCPUs, summing to 1.8 min.", "Its runs, timed or not, include those on the perfect crystal, and the semilocal search for the defect's structures."]}}